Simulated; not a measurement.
{"series": "dissociative adsorption, as the crystal changes (reaction: Ge₂H₆(g) → GeH₃* + GeH₃*; face: (001)-2×1; cover of the other sites: Cl; site: the two atoms of one dimer)", "what_changes": "the crystal", "about": "These values are gathered from the members' own records, and the series may have further members that aren't given here. A pair of members is compared in the methods that have both. The methods disagree on it if two put it in opposite orders, each by more than any stated margin, and it's otherwise too close to tell if one is within that margin. Signs are counted likewise. A percentage is null where the mean size is within the margin. Agreement between methods doesn't show that they're right.", "quantities": [{"quantity": "the adsorption energy, in eV", "methods_and_checks": ["Plane-wave PAW DFT on slabs in the DFT code, with no zero-point terms. A learned potential proposed the structures, r²SCAN+rVV10 converged them, and any other method is a single point on those. This sort of step missed our check against measurements. Against 3 measured activation energies of hydrides' and HCl's sticking on Si(001) and Ge(001), with zero-point terms added and the lowest of our mechanisms for each, r²SCAN+rVV10 was off by 0.33 eV on average (98% of their mean size), and too low in each. On the same structures the error was 0.26 eV (77%) in HSE06-D3(BJ), 0.21 eV (62%) in rev-vdW-DF2, 0.19 eV (57%) in RPBE. An apparent activation energy of sticking is only a rough measure of the saddle's energy from the gas. RPBE has no dispersion term, so can put a state that dispersion binds, as it does a large adsorbed molecule, far too high. The methods' agreement is therefore also counted without it. A value “on a cluster” is a hybrid's on the slab, corrected to the named method on a cluster that is cut from it, and so isn't independent of that hybrid's."], "members": [{"member": "Ge, at the two atoms of one dimer (bare Ge and bare Ge)", "note": "Its own record lists a doubt.", "r²SCAN+rVV10": -0.85, "HSE06-D3(BJ)": -1.0, "rev-vdW-DF2": -0.77, "RPBE": -0.1, "ωB97M-V on a cluster": -0.91}, {"member": "Si, at the two atoms of one dimer (bare Si and bare Si)", "note": "Its own record lists a doubt.", "r²SCAN+rVV10": -0.78, "HSE06-D3(BJ)": -0.97, "rev-vdW-DF2": -0.78, "RPBE": -0.07, "ωB97M-V on a cluster": -0.86}], "agreement": {"margin": 0.03, "all methods but RPBE and ωB97M-V on a cluster": {"on_each_member's_sign": {"agree": 2, "disagree": 0}, "on_each_pair's_order": {"agree": 0, "disagree": 0, "too_close_to_tell": 1}}, "all methods": {"on_each_member's_sign": {"agree": 2, "disagree": 0}, "on_each_pair's_order": {"agree": 0, "disagree": 0, "too_close_to_tell": 1}}, "HSE06-D3(BJ) against r²SCAN+rVV10": {"on_each_member's_sign": {"agree": 2, "disagree": 0}, "on_each_pair's_order": {"agree": 0, "disagree": 0, "too_close_to_tell": 1}, "mean_difference": -0.17, "mean_absolute_difference_as_percent_of_the_mean_size": 20.9, "mean_absolute_difference_in_changes_between_members_as_percent_of_their_mean_size": 57.1}, "rev-vdW-DF2 against r²SCAN+rVV10": {"on_each_member's_sign": {"agree": 2, "disagree": 0}, "on_each_pair's_order": {"agree": 0, "disagree": 0, "too_close_to_tell": 1}, "mean_difference": 0.04, "mean_absolute_difference_as_percent_of_the_mean_size": 4.9, "mean_absolute_difference_in_changes_between_members_as_percent_of_their_mean_size": 114.3}, "RPBE against r²SCAN+rVV10": {"on_each_member's_sign": {"agree": 2, "disagree": 0}, "on_each_pair's_order": {"agree": 0, "disagree": 0, "too_close_to_tell": 1}, "mean_difference": 0.73, "mean_absolute_difference_as_percent_of_the_mean_size": 89.6, "mean_absolute_difference_in_changes_between_members_as_percent_of_their_mean_size": 57.1}, "ωB97M-V on a cluster against r²SCAN+rVV10": {"on_each_member's_sign": {"agree": 2, "disagree": 0}, "on_each_pair's_order": {"agree": 1, "disagree": 0}, "mean_difference": -0.07, "mean_absolute_difference_as_percent_of_the_mean_size": 8.6, "mean_absolute_difference_in_changes_between_members_as_percent_of_their_mean_size": 28.6}}}, {"quantity": "the reaction energy, in eV", "methods_and_checks": ["Plane-wave PAW DFT on slabs in the DFT code, with no zero-point terms. A learned potential proposed the structures, r²SCAN+rVV10 converged them, and any other method is a single point on those. This sort of step missed our check against measurements. Against 3 measured activation energies of hydrides' and HCl's sticking on Si(001) and Ge(001), with zero-point terms added and the lowest of our mechanisms for each, r²SCAN+rVV10 was off by 0.33 eV on average (98% of their mean size), and too low in each. On the same structures the error was 0.26 eV (77%) in HSE06-D3(BJ), 0.21 eV (62%) in rev-vdW-DF2, 0.19 eV (57%) in RPBE. An apparent activation energy of sticking is only a rough measure of the saddle's energy from the gas. RPBE has no dispersion term, so can put a state that dispersion binds, as it does a large adsorbed molecule, far too high. The methods' agreement is therefore also counted without it. A value “on a cluster” is a hybrid's on the slab, corrected to the named method on a cluster that is cut from it, and so isn't independent of that hybrid's."], "members": [{"member": "Ge, at the two atoms of one dimer (bare Ge and bare Ge)", "note": "Its own record lists a doubt.", "r²SCAN+rVV10": -2.22, "HSE06-D3(BJ)": -2.43, "rev-vdW-DF2": -1.81, "RPBE": -0.95, "ωB97M-V on a cluster": -2.36}, {"member": "Si, at the two atoms of one dimer (bare Si and bare Si)", "note": "Its own record lists a doubt.", "r²SCAN+rVV10": -2.67, "HSE06-D3(BJ)": -2.89, "rev-vdW-DF2": -2.44, "RPBE": -1.49, "ωB97M-V on a cluster": -2.8}], "agreement": {"margin": 0.03, "all methods but RPBE and ωB97M-V on a cluster": {"on_each_member's_sign": {"agree": 2, "disagree": 0}, "on_each_pair's_order": {"agree": 1, "disagree": 0}}, "all methods": {"on_each_member's_sign": {"agree": 2, "disagree": 0}, "on_each_pair's_order": {"agree": 1, "disagree": 0}}, "HSE06-D3(BJ) against r²SCAN+rVV10": {"on_each_member's_sign": {"agree": 2, "disagree": 0}, "on_each_pair's_order": {"agree": 1, "disagree": 0}, "mean_difference": -0.215, "mean_absolute_difference_as_percent_of_the_mean_size": 8.8, "mean_absolute_difference_in_changes_between_members_as_percent_of_their_mean_size": 2.2}, "rev-vdW-DF2 against r²SCAN+rVV10": {"on_each_member's_sign": {"agree": 2, "disagree": 0}, "on_each_pair's_order": {"agree": 1, "disagree": 0}, "mean_difference": 0.32, "mean_absolute_difference_as_percent_of_the_mean_size": 13.1, "mean_absolute_difference_in_changes_between_members_as_percent_of_their_mean_size": 40.0}, "RPBE against r²SCAN+rVV10": {"on_each_member's_sign": {"agree": 2, "disagree": 0}, "on_each_pair's_order": {"agree": 1, "disagree": 0}, "mean_difference": 1.23, "mean_absolute_difference_as_percent_of_the_mean_size": 50.1, "mean_absolute_difference_in_changes_between_members_as_percent_of_their_mean_size": 20.0}, "ωB97M-V on a cluster against r²SCAN+rVV10": {"on_each_member's_sign": {"agree": 2, "disagree": 0}, "on_each_pair's_order": {"agree": 1, "disagree": 0}, "mean_difference": -0.135, "mean_absolute_difference_as_percent_of_the_mean_size": 5.5, "mean_absolute_difference_in_changes_between_members_as_percent_of_their_mean_size": 2.2}}}]}